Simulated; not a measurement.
{"formula": "LaMg11Ni", "space_group": "C2/m", "property": "electric field gradients and quadrupole couplings", "method": {"name": "r²SCAN", "program": "our DFT code", "known_error": "In our tests on 74 crystals, 83 quadrupole couplings of various elements lay typically 10% from the measured ones, and within 25% four times in five, though small ones can be far off."}, "notes": ["The gradients are for atoms at rest. Vzz is the tensor's principal value of largest size. A coupling is the size of eQVzz/h, for the isotope's tabulated quadrupole moment Q (Stone, IAEA, INDC(NDS)-0833, 2021). A site's number counts its element's sites in the structure's order.", "The gradient at Ni is less sure than the known error says. In our repeats of gradients over 0.3 × 10²¹ V/m² that passed our other checks, our DFT code's and VASP's sizes differed by over a quarter at 17 of 48 sites of Ni and 12 of 44 of Ir, against 4% of all others."], "caution": "Some of these results are doubtful; see the notes after them.", "structure": {"cell": {"a": 5.659, "b": 14.401, "c": 7.634, "beta": 110.09}, "sites": [["La", "2a", 0, 0, 0], ["Mg", "2c", 0, 0, 0.5], ["Mg", "4e", 0.25, 0.25, 0], ["Mg", "8j", 0.095, 0.3973, 0.2263], ["Mg", "8j", 0.1898, 0.1691, 0.3624], ["Ni", "2d", 0, 0.5, 0.5]], "relaxed_in": "r²SCAN", "starting_structure": "a calculated one from the Alexandria database"}, "values": {"sites": {"La": {"Vzz_1e21_V_per_m2": 4.72, "asymmetry": 0.57, "Vzz_axis": "at 44° to its shortest bond (to Mg)", "isotope": "139La", "quadrupole_coupling_size_MHz": 23.5, "highest_NQR_line_MHz": 4.86}, "Mg1": {"Vzz_1e21_V_per_m2": -1.1, "asymmetry": 0.53, "isotope": "25Mg", "quadrupole_coupling_size_MHz": 5.29, "highest_NQR_line_MHz": 1.51}, "Mg2": {"Vzz_1e21_V_per_m2": 0.65, "asymmetry": 0.39, "isotope": "25Mg", "quadrupole_coupling_size_MHz": 3.15, "highest_NQR_line_MHz": 0.918}, "Mg3": {"Vzz_1e21_V_per_m2": -0.8, "asymmetry": 0.77, "isotope": "25Mg", "quadrupole_coupling_size_MHz": 3.86, "highest_NQR_line_MHz": 1.06}, "Mg4": {"Vzz_1e21_V_per_m2": 0.49, "asymmetry": 0.68, "isotope": "25Mg", "quadrupole_coupling_size_MHz": 2.34, "highest_NQR_line_MHz": 0.653}, "Ni": {"Vzz_1e21_V_per_m2": -1.17, "asymmetry": 0.9, "isotope": "61Ni", "quadrupole_coupling_size_MHz": 4.6, "highest_NQR_line_MHz": 2.59}}}, "ground_state": {"method": "r²SCAN", "program": "our DFT code", "energy_above_hull_meV_per_atom": 33, "magnetic_order": "none"}, "notes_on_the_results": {"notes": ["At Mg1, Mg2, Mg3, Mg4 and Ni, a coarser mesh of k-points may change the gradient by up to a quarter, or by 0.04 × 10²¹ V/m² where it is small.", "Where the asymmetry is near 1, Vzz's sign and axis say little."]}, "run_times": {"this_property": ["Our DFT code, r²SCAN single point with electric field gradients, 2 runs (13 atoms): 22 s (375 k-points) and 58 s (768 k-points) on 16 vCPUs (AMD EPYC)."]}}